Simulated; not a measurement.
{"formula": "BaAgGaF6", "space_group": "P312", "property": "Seebeck coefficient against doping and temperature", "of": {"carriers": "holes"}, "method": {"name": "Boltzmann equation at a constant relaxation time, on HSE06's bands with spin–orbit coupling, as our own script fitted them to its levels and r²SCAN's", "program": "The DFT code and BoltzTraP2 26.3.1", "known_error": "In our only tests with gaps over 1 eV in r²SCAN, on three oxides and TiCoSb, whose gaps reach 2.2 eV, it fell short of all 14 measured coefficients, typically by a third."}, "notes": ["BoltzTraP2 interpolated the bands from 62 k-points that symmetry leaves distinct, and misses further points near the edges by about 1 meV.", "Each mass is that of one parabolic band with as many holes and the same conductivity or Seebeck coefficient.", "The values without an axis are for grains of all orientations side by side.", "While one sign of carrier conducts, the coefficient depends on how the relaxation time changes with energy, and not on its length. The second set of values has scattering in proportion to the density of states, which in doped crystals missed measurements by more, nearly always falling short, and sometimes had the wrong sign.", "Doping only moves the Fermi level in the static crystal's bands, which is crude at 10²¹ per cm³. Phonon drag and polarons are left out, and whether the crystal can be so doped or so heated isn't calculated.", "The remaining notes are on the crystal's structure and ground state.", "r²SCAN puts Cu's and Ag's filled d levels too high, so such a compound's gap is typically 1 to 2 eV too narrow, and can close."], "caution": "Some of these results are doubtful; see the notes after them.", "structure": {"cell": {"a": 5.794, "c": 5.236}, "sites": [["Ag", "1a", 0, 0, 0], ["Ba", "1d", "1/3", "2/3", 0.5], ["Ga", "1e", "2/3", "1/3", 0], ["F", "6l", 0.4003, 0.0627, 0.7918]], "relaxed_in": "r²SCAN", "starting_structure": "a calculated one from the Alexandria database"}, "values": {"net_doping_per_cm3": [1e+18, 1e+19, 1e+20, 1e+21], "seebeck_coefficient_microvolt_per_K": {"300 K": [829, 630, 432, 233], "600 K": [866, 667, 469, 269], "900 K": [875, 677, 478, 278]}, "seebeck_coefficient_with_scattering_by_density_of_states_microvolt_per_K": {"300 K": [791, 593, 395, 204], "600 K": [855, 657, 458, 260], "900 K": [870, 672, 474, 273]}, "seebeck_coefficient_by_axis_microvolt_per_K": {"a": {"300 K": [831, 633, 434, 236], "600 K": [867, 669, 470, 270], "900 K": [876, 678, 479, 279]}, "c": {"300 K": [811, 613, 414, 214], "600 K": [850, 651, 452, 252], "900 K": [864, 665, 466, 266]}}, "conductivity_over_relaxation_time_1e18_per_ohm_m_s": {"300 K": [0.00049, 0.0049, 0.049, 0.45], "600 K": [0.00028, 0.0028, 0.028, 0.27], "900 K": [0.0002, 0.002, 0.02, 0.19]}, "conductivity_over_relaxation_time_by_axis_1e18_per_ohm_m_s": {"a": {"300 K": [0.00065, 0.0065, 0.065, 0.6], "600 K": [0.00038, 0.0038, 0.038, 0.36], "900 K": [0.00027, 0.0027, 0.027, 0.26]}, "c": {"300 K": [0.00017, 0.0017, 0.017, 0.15], "600 K": [8.5e-05, 0.00085, 0.0084, 0.079], "900 K": [5.7e-05, 0.00057, 0.0056, 0.054]}}, "fermi_level_below_the_valence_band_top_eV": {"300 K": [-0.21, -0.15, -0.09, -0.02], "600 K": [-0.46, -0.34, -0.22, -0.1], "900 K": [-0.71, -0.53, -0.36, -0.17]}, "conductivity_mass_in_electron_masses": {"300 K": [57, 58, 58, 62], "600 K": [100, 100, 100, 100], "900 K": [140, 140, 140, 150]}, "seebeck_mass_in_electron_masses": {"300 K": [13, 13, 13, 13], "600 K": [8.9, 8.9, 8.9, 8.5], "900 K": [6.4, 6.4, 6.4, 6.1]}, "highest_power_factor_over_relaxation_time_1e10_W_per_m_K2_s": {"300 K": 2.5, "600 K": 1.9, "900 K": 1.5}, "doping_at_that_power_factor_per_cm3": {"300 K": 1e+21, "600 K": 1e+21, "900 K": 1e+21}, "seebeck_coefficient_at_that_power_factor_microvolt_per_K": {"300 K": 233, "600 K": 269, "900 K": 278}, "gap_of_these_bands_eV": 4.68}, "ground_state": {"method": "r²SCAN", "program": "dft", "energy_above_hull_meV_per_atom": 51, "magnetic_order": "none"}, "notes_on_the_results": {"notes": ["The holes are so heavy that they may hop rather than move in bands, which the calculation assumes.", "The bands are r²SCAN's, corrected by a fit to HSE06's own levels at 44 k-points. Near the edges the fit misses a point that is left out of it by about 1 meV, on average.", "The bands have a gap of 4.68 eV, against a gap of 3.16 eV in r²SCAN with spin–orbit coupling.", "Within 0.3 eV of their top, the valence bands have maxima at A (one valley) and at A (one valley, 0.08 eV lower). Valleys with a barrier of under 15 meV between them count as one.", "The highest power factor is sought among the dopings of 10¹⁷ to 10²¹ per cm³ that give the coefficient the carriers' own sign, and leave the Fermi level within 0.5 eV of the gap. At 300, 600 and 900 K it is still rising at one of those limits."]}, "run_times": {"this_property": ["r²SCAN+SOC single point with band energies, 2 runs (9 atoms, 80 k-points): 10 s (bands at 51 k-points) and 19 s (bands at 44 k-points) on 16 vCPUs (AMD EPYC).", "r²SCAN+SOC single point with band energies, 2 runs (9 atoms, 80 k-points): 28 s (bands at 3 k-points) and 33 s (bands at 10 k-points) on 4 vCPUs.", "Gaussian-process model of a hybrid's correction to the bands, 3 runs: 1 to 2 s each on 4 vCPUs (AMD EPYC), summing to 4 s.", "HSE06+SOC single point with band energies, 2 runs (9 atoms, 36 k-points, light settings): 3.0 min (bands at 19 k-points) and 4.6 min (bands at 15 k-points) on 16 vCPUs (Intel Xeon).", "BoltzTraP2, band interpolation and Boltzmann transport (9 atoms, 12 bands, 62 irreducible k-points): 8 s on 4 vCPUs (AMD EPYC).", "BoltzTraP2, band interpolation and search for valleys (9 atoms, 12 bands, 62 irreducible k-points): 4 s on 4 vCPUs (AMD EPYC).", "Together these used 2.2 vCPU-hours."]}}